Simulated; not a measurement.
{"formula": "Ca2Pt2Sn3", "space_group": "C2/m", "property": "orbital make-up of the electronic states", "method": {"name": "r²SCAN, with Löwdin's projections of the states", "program": "our DFT code", "known_error": "In our tests on 61 crystals, our DFT code and VASP agreed within 0.05 eV on a centre and 1 point on a share nine times in ten, but another choice of orbitals often changes a share by 10 to 60% of itself, and typically moves a centre by 0.1 eV, or by 0.3 for an early metal's d and 0.7 for a metal's p."}, "notes": ["Our DFT code projects the states on free atoms' orbitals, made orthogonal by Löwdin's method, and our own script averages over energy, so counts and shares are approximate.", "A shell's centre is the mean energy of the middle 80% of its filled states, over all its element's atoms, and its marks are the means around their 10% and 90% points. Its count includes its share of the bonds, so a formally empty shell has one too.", "Energies are from the Fermi level, and states are counted down to −12 eV, or −17 for Sn 5s and Sn 5p. A shell may have gaps between its marks, so its centre is a mean and needn't be a level. Weight in a distant band can pull a mark far out, and the centre too.", "Densities of states are of both spins, and are converged to about 5%, except beside narrow peaks and in dips. Those at the Fermi level are averaged over about 0.1 eV, so beside a steep edge they take in its tail.", "The rest of the states lies in shells that aren't named, such as most elements' outer s, or in no orbital, as between the atoms. Most metals' empty p shells aren't projected on, so their neighbours' counts and shares take in part of that weight.", "The empty d shell of Ca is projected on for the shares, and not for the counts.", "The d shell of Ca is wide enough to take in part of the neighbours' states, so its weight at the Fermi level can be too high.", "These states are calculated without spin–orbit coupling, which would split Pt 5d and Sn 5p."], "values": {"filled_shells": {"Pt 5d": {"electrons_per_atom": 9.2, "centre_eV": -3.57, "lower_mark_eV": -5.0, "upper_mark_eV": -2.1}, "Sn 5s": {"electrons_per_atom": 1.5, "centre_eV": -7.71, "lower_mark_eV": -10.1, "upper_mark_eV": -2.2}, "Sn 5p": {"electrons_per_atom": 3.0, "centre_eV": -3.31, "lower_mark_eV": -7.0, "upper_mark_eV": -0.6}}, "states_at_the_fermi_level_per_eV_per_atom": 0.4, "mean_states_per_eV_per_atom_in_ranges_from_the_fermi_level": {"−1.5 to 0 eV": 0.45, "−0.3 to 0 eV": 0.43, "0 to 0.3 eV": 0.36, "0 to 1.5 eV": 0.42}, "shares_at_the_fermi_level_percent": {"Sn 5p": 39, "Ca 3d": 26, "Pt 5d": 15, "Sn 5s": 6, "the rest": 14}, "states_at_the_fermi_level_per_eV_per_atom_of_its_element": {"Ca 3d": 0.37, "Pt 5d": 0.21, "Sn 5s": 0.054, "Sn 5p": 0.36}}, "structure": {"cell": {"a": 10.935, "b": 4.305, "c": 7.539, "beta": 114.59}, "sites": [["Ca", "4i", 0.3492, 0, 0.202], ["Pt", "4i", 0.3579, 0, 0.7708], ["Sn", "2a", 0, 0, 0], ["Sn", "4i", 0.1229, 0, 0.45]], "relaxed_in": "r²SCAN", "starting_structure": "a calculated one from the Alexandria database"}, "ground_state": {"method": "r²SCAN", "program": "our DFT code", "energy_above_hull_meV_per_atom": 104, "magnetic_order": "none"}, "notes_on_the_results": {"notes": ["Within 1.5 eV of the Fermi level the density of states, per eV and atom and averaged over about 0.1 eV, is highest (0.55) at −1.20 eV. Within 1.5 eV of the Fermi level it is lowest (0.33) at +0.25 eV."]}, "run_times": {"this_property": ["Our DFT code, r²SCAN single point with density of states, 2 runs (7 atoms, 405 k-points, 2,890-point k-mesh for the density of states): 37 to 42 s each on 16 vCPUs (AMD EPYC).", "Of these, the runs added for the analysis of the shells (methods run: r²SCAN) used 11 vCPU-minutes.", "Of these, the runs added for the analysis of the Fermi level (methods run: r²SCAN) used 9.9 vCPU-minutes.", "A calculation may also rest on runs that weren't added for it."]}}